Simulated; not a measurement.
{"formula": "Ir5Ga4Al", "space_group": "P4/mmm", "property": "Bader charges", "method": {"name": "r²SCAN, with Bader's analysis of the density", "program": "our DFT code", "known_error": "In our tests on over 100 crystals, our DFT code's and VASP's mean charges of an element differed by 0.01 e in the median, and by about 0.3 e at most, in perchlorates, where our DFT code's match a calculation with all the electrons."}, "notes": ["Sites are numbered by element in the order of the structure's list, and are given only where an element's atoms differ by 0.05 e or more.", "A Bader charge is not an oxidation state: in a salt it's usually smaller, and in an alloy it also counts how the atoms share the space.", "Our own script averages the atoms' charges, and gives any maximum of the density on a bond between two like atoms of a non-metal or metalloid to those atoms.", "Electrons between the atoms, as in an electride, count as an atom's unless the density has a maximum there.", "The values leave out spin–orbit coupling."], "structure": {"cell": {"a": 2.981, "c": 15.495}, "sites": [["Ir", "1a", 0, 0, 0], ["Ir", "2g", 0, 0, 0.2035], ["Ir", "2g", 0, 0, 0.4029], ["Ga", "2h", 0.5, 0.5, 0.1008], ["Ga", "2h", 0.5, 0.5, 0.302], ["Al", "1d", 0.5, 0.5, 0.5]], "relaxed_in": "r²SCAN", "starting_structure": "a calculated one from the Alexandria database"}, "values": {"mean_charges_e": {"Ir": -1.16, "Ga": 0.88, "Al": 2.29}, "charges_of_unlike_sites_e": {"Ir1": -0.89, "Ir2": -0.89, "Ir3": -1.57}, "mean_basin_volumes_Å3": {"Ir": 18.9, "Ga": 9.8, "Al": 4.1}}, "ground_state": {"method": "r²SCAN", "program": "our DFT code", "energy_above_hull_meV_per_atom": 12, "magnetic_order": "none"}, "run_times": {"this_property": ["Our DFT code, r²SCAN single point with Bader charges (10 atoms, 676 k-points): 20 s on 4 vCPUs (AMD EPYC)."]}}